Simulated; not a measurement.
{"reaction": "Ca(dmamp)2 → Ca(dmamp) + dmamp", "what": "Loss of dmamp from bis(1-dimethylamino-2-methyl-2-propoxo)calcium as a radical, in the gas", "ligands": {"dmamp": "1-dimethylamino-2-methyl-2-propoxo"}, "about": "Each species is calculated as one uncharged molecule in vacuum, in its lowest form found, whatever its form in a real solid, liquid or vapour. Molecules are chosen to fill series, and some have never been made.", "series": ["Loss of dmamp from M(dmamp)2 as a radical, in the gas", "Loss of X from CaX2 as a radical, in the gas"], "method": {"program": "The DFT code, in Gaussian basis sets, with all electrons and scalar relativity (X2C).", "structures": "Shapes, conformers and spins were searched with the learned potential OrbMol-v2. The lowest few of each spin were then relaxed in PBE0-D3(BJ), which also gave the harmonic vibrations. That used x2c-TZVPPall on C and H, and the energies' basis on other atoms.", "energies": "Single points on those structures, each with a search for lower electronic states, in x2c-TZVPPall (quadruple zeta from K on) with added diffuse functions, and with no counterpoise correction. Open shells are unrestricted, and so is a singlet where that lowers it. Each species has the spin that is lowest in ωB97M-V, which is the main method. ωB97M(2) is a double hybrid.", "CCSD(T)": "On restricted Hartree–Fock orbitals, in x2c-TZVPPall, plus MP2's change on going to x2c-QZVPPall with added diffuse functions. Hf to Hg instead have cc-pwCVTZ-PP and cc-pwCVQZ-PP, with core potentials. The valence is correlated, with any shells just under it, and the rest is frozen. It isn't extrapolated to a complete basis.", "thermal_terms": "An ideal gas at 1 bar, of rigid rotors with PBE0-D3(BJ)'s unscaled harmonic vibrations. The entropy of modes under about 100 cm⁻¹ is damped by Grimme's formula. Only one conformer counts, so entropies and free energies of floppy molecules are rough. All the methods share these terms, and the spin–orbit shift.", "charges_and_bond_orders": "Intrinsic charges and spin populations come from the DFT code's own form of intrinsic atomic orbitals, and bond orders are Wiberg–Mayer indices in similar orbitals.", "spin_orbit_coupling": "Only degenerate radicals' first-order lowering is counted, from their PBE0 orbitals, or for a free atom from the DFT code's built-in PBE atom."}, "check_against_measurements": "This reaction counts as unchecked, as the check had too few cases like it. On 36 measured main-group bond enthalpies (nearly all to H, halogens or alkyls, and none of them to Ga or In), ωB97M-V is off by a mean of 10 kJ/mol (3.1%), and passes the marks that were set beforehand.", "check_of_the_search": "Of 139 random reactions that were searched again, with 2.5 times the effort and other random starts, 0 of 263 species and 2 of 32 saddles came out over 4 kJ/mol lower. The largest fall in a barrier was 41 kJ/mol (13%). The reaction enthalpies moved by a mean of 0.1 kJ/mol (0.04%). That leaves out 1 whose repeat hadn't ended.", "doubts": ["Some of these results are doubtful; see the notes after them."], "products_less_reactants": {"enthalpy_at_298_K_kJ_per_mol": {"ωB97M-V": 464.3, "PBE0-D3(BJ)": 426.2, "r²SCAN-D4": 412.2, "ωB97M(2)": 453.1, "CCSD(T)": 475.9}, "agreement": "The 5 values agree on its sign. They span 64 kJ/mol, or 14% of ωB97M-V's.", "its_parts_kJ_per_mol": {"ωB97M-V electronic energy": 471.6, "spin–orbit shift": 0.0, "PBE0-D3(BJ) zero-point energy": -6.8, "heating to 298 K": -0.5}, "PBE0-D3(BJ)_entropy_at_298_K_J_per_mol_K": 201, "ωB97M-V_Gibbs_energy_at_1_bar_kJ_per_mol": {"298 K": 404, "500 K": 360, "700 K": 316}, "D3(BJ)_dispersion's_part_of_PBE0's_value_kJ_per_mol": 22.7}, "the_broken_bond_in_PBE0-D3(BJ)": {"ligand": "dmamp", "binds": "by 2 of its 2 possible donor atoms", "distances_Å": {"Ca–O": 2.124, "Ca–N": 2.51}, "sum_of_those_bonds'_orders": 0.38, "ligand's_intrinsic_charge_e": -0.9, "ligand's_Bader_charge_e": -0.8, "electronic_energy_to_part_the_unrelaxed_fragments_kJ_per_mol": 480, "their_relaxation_afterwards_kJ_per_mol": {"the rest": -4, "the ligand": -42}}, "ceilings_on_the_rate": {"method": "A rough ceiling, as no path was searched: the equilibrium constant, times the rate at which the two products would rejoin if every collision of hard spheres 5 Å across did so, and at most kT/h. A barrier to rejoining, a change of spin or the need to line up makes the real rate lower, perhaps by powers of ten. It's the forward rate alone, in the high-pressure limit, so a small molecule at a reactor's pressure can be far slower, and a surface far faster. The rates aren't checked against measurements, and an error of 10 kJ/mol changes one 8-fold at 300 °C. The methods share their entropies, whose error can be tenfold too, and isn't in the spread.", "200 °C": {"log10_of_the_rate_per_s": {"ωB97M-V": -30.7, "PBE0-D3(BJ)": -26.5, "r²SCAN-D4": -25.0, "ωB97M(2)": -29.5, "CCSD(T)": -32.0}, "spread_across_methods_in_powers_of_ten": 7.0, "in_ωB97M-V": {"set_by": "the products' parting", "ΔH_kJ_per_mol": 462, "log10_of_the_prefactor_of_exp(−ΔH/RT)_per_s": 20.3}}, "300 °C": {"log10_of_the_rate_per_s": {"ωB97M-V": -21.7, "PBE0-D3(BJ)": -18.3, "r²SCAN-D4": -17.0, "ωB97M(2)": -20.7, "CCSD(T)": -22.8}, "spread_across_methods_in_powers_of_ten": 5.8, "in_ωB97M-V": {"set_by": "the products' parting", "ΔH_kJ_per_mol": 461, "log10_of_the_prefactor_of_exp(−ΔH/RT)_per_s": 20.3}}, "400 °C": {"log10_of_the_rate_per_s": {"ωB97M-V": -15.4, "PBE0-D3(BJ)": -12.4, "r²SCAN-D4": -11.3, "ωB97M(2)": -14.5, "CCSD(T)": -16.3}, "spread_across_methods_in_powers_of_ten": 4.9, "in_ωB97M-V": {"set_by": "the products' parting", "ΔH_kJ_per_mol": 460, "log10_of_the_prefactor_of_exp(−ΔH/RT)_per_s": 20.3}}}, "species": [{"species": "Ca(dmamp)2", "name": "bis(1-dimethylamino-2-methyl-2-propoxo)calcium", "formula": "C12H28CaN2O2", "spin": "singlet", "starts_relaxed": {"by the learned potential": 32, "by DFT, until clearly higher": 3}, "in_PBE0-D3(BJ)": {"bonds_to_the_centre": [{"ligand": "dmamp", "count": 1, "binds": "by 2 of its 2 possible donor atoms", "distances_Å": {"Ca–O": 2.121, "Ca–N": 2.498}, "sum_of_those_bonds'_orders": 0.38, "ligand's_intrinsic_charge_e": -0.91}, {"ligand": "dmamp", "count": 1, "binds": "by 2 of its 2 possible donor atoms", "distances_Å": {"Ca–O": 2.124, "Ca–N": 2.51}, "sum_of_those_bonds'_orders": 0.38, "ligand's_intrinsic_charge_e": -0.9}], "angles_degrees": {"N–Ca–N": [108], "N–Ca–O": [73, 112, 126], "O–Ca–O": [159]}, "centre's_charge_e": {"intrinsic": 1.81, "Bader": 1.6}, "dipole_moment_D": 3.68, "highest_filled_level_eV": -5.85, "orbital_gap_eV": 5.35, "zero_point_energy_kJ_per_mol": 1043.6, "entropy_at_298_K_J_per_mol_K": 648, "strongest_harmonic_infrared_bands_[cm⁻¹,km/mol]": [[599, 120], [1026, 131], [1184, 127], [1240, 126], [2989, 240]], "atoms_Å": "Ca 0.000 0.000 0.000; O 1.094 -0.464 1.757; C 1.490 0.424 2.725; C 0.911 0.025 4.089; C 3.019 0.439 2.871; C 0.926 1.846 2.417; N 0.769 2.160 0.990; C 2.041 2.337 0.304; C -0.042 3.355 0.825; H -0.175 -0.065 4.013; H 1.148 0.749 4.874; H 1.312 -0.947 4.380; H 3.348 -0.565 3.143; H 3.519 0.705 1.940; H 3.350 1.134 3.648; H 1.523 2.629 2.913; H -0.081 1.898 2.843; H 2.656 3.118 0.774; H 2.607 1.407 0.318; H 1.857 2.618 -0.735; H -1.011 3.217 1.307; H -0.204 3.549 -0.237; H 0.433 4.243 1.269; O -0.452 0.172 -2.068; C -1.664 0.556 -2.582; C -1.520 1.860 -3.378; C -2.216 -0.503 -3.548; C -2.673 0.867 -1.432; N -2.501 0.071 -0.207; C -2.857 -1.329 -0.392; C -3.295 0.640 0.871; H -0.860 1.690 -4.230; H -1.066 2.626 -2.745; H -2.479 2.235 -3.749; H -1.499 -0.632 -4.360; H -2.341 -1.473 -3.069; H -3.176 -0.206 -3.979; H -3.714 0.792 -1.784; H -2.516 1.907 -1.130; H -2.180 -1.795 -1.105; H -2.781 -1.854 0.563; H -3.884 -1.444 -0.766; H -4.371 0.617 0.647; H -3.125 0.081 1.793; H -3.007 1.679 1.036"}}, {"species": "Ca(dmamp)", "name": "(1-dimethylamino-2-methyl-2-propoxo)calcium", "formula": "C6H14CaNO", "spin": "doublet", "⟨S²⟩_in_ωB97M-V": 0.75, "starts_relaxed": {"by the learned potential": 24, "by DFT, until clearly higher": 1}, "in_PBE0-D3(BJ)": {"bonds_to_the_centre": [{"ligand": "dmamp", "count": 1, "binds": "by 2 of its 2 possible donor atoms", "distances_Å": {"Ca–O": 2.033, "Ca–N": 2.525}, "sum_of_those_bonds'_orders": 0.44, "ligand's_intrinsic_charge_e": -0.96}], "angles_degrees": {"N–Ca–O": [72]}, "centre's_charge_e": {"intrinsic": 0.96, "Bader": 0.81}, "centre's_intrinsic_spin_population": 0.93, "dipole_moment_D": 3.52, "highest_filled_level_eV": -3.38, "orbital_gap_eV": 2.1, "zero_point_energy_kJ_per_mol": 522.8, "entropy_at_298_K_J_per_mol_K": 438, "strongest_harmonic_infrared_bands_[cm⁻¹,km/mol]": [[1030, 67], [1186, 59], [1242, 84], [1497, 73], [2994, 136]], "atoms_Å": "Ca 0.000 0.000 0.000; O 0.989 1.752 -0.288; C 2.311 2.058 -0.036; C 3.010 2.487 -1.329; C 2.422 3.222 0.955; C 3.043 0.783 0.466; N 2.200 -0.148 1.231; C 2.866 -1.438 1.345; C 1.876 0.351 2.561; H 2.551 3.403 -1.703; H 4.078 2.670 -1.179; H 2.891 1.712 -2.089; H 3.465 3.483 1.157; H 1.934 3.008 1.904; H 1.928 4.093 0.522; H 3.945 1.037 1.043; H 3.374 0.226 -0.415; H 3.818 -1.361 1.890; H 2.222 -2.142 1.875; H 3.071 -1.840 0.352; H 2.780 0.609 3.131; H 1.327 -0.415 3.114; H 1.250 1.239 2.490"}}, {"species": "dmamp", "name": "1-dimethylamino-2-methyl-2-propoxyl radical", "formula": "C6H14NO", "smiles": "CN(C)CC(C)(C)[O]", "spin": "doublet", "⟨S²⟩_in_ωB97M-V": 0.758}], "notes_on_the_results": {"doubts": ["The DFT code warned of dmamp in CCSD(T) (large singles), so that method's value is less sure."]}, "run_times": ["search over shapes, conformers and spins, with the learned potential OrbMol-v2, 3 runs (22 to 45 atoms): 67 to 378 s each on 4 vCPUs (AMD EPYC).", "PBE0-D3(BJ) relaxations and vibrations, in the DFT code (45 atoms): 970 s on 16 vCPUs (AMD EPYC).", "single points in four functionals, with PBE0's charges and bond orders, in the DFT code (45 atoms): 542 s on 16 vCPUs (AMD EPYC).", "PBE0-D3(BJ) relaxations and vibrations, in the DFT code, 2 runs (22 to 23 atoms): 129 to 420 s each on 8 vCPUs (AMD EPYC).", "single points in four functionals, with PBE0's charges and bond orders, in the DFT code, 2 runs (22 to 23 atoms): 93 to 484 s each on 8 vCPUs (AMD EPYC).", "CCSD(T) in a triple-zeta basis, and MP2 in a quadruple-zeta one, in the DFT code, 2 runs (23 to 45 atoms): 73 to 200 s each on one H200.", "CCSD(T) in a triple-zeta basis, and MP2 in a quadruple-zeta one, in the DFT code, in which at least one calculation stopped for want of memory (22 atoms): 692 s on 16 vCPUs (AMD EPYC).", "CCSD(T) in a triple-zeta basis, and MP2 in a quadruple-zeta one, in the DFT code (22 atoms): 1,587 s on 32 vCPUs (AMD EPYC).", "PBE0-D3(BJ) single points of the two unrelaxed fragments, in the DFT code (23 atoms): 18 s on 16 vCPUs (AMD EPYC)."]}